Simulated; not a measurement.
{"formula": "Ru4Si3", "space_group": "Pnma", "property": "Raman spectrum", "method": {"name": "harmonic modes at Γ, from force constants by perturbation theory in r²SCAN", "program": "The DFT code, with our own scripts for the modes and their symmetries", "known_error": "In our tests on 8 metals, half of 23 measured Raman lines were met within 2.1%, but three were 13 to 15% off."}, "notes": ["Only a few kinds of bond are examined in naming a mode's motion, so it may also stretch others.", "The lines' areas aren't calculated.", "The k-points can move a metal's low modes far: in our tests a denser mesh raised one by half in one metal, and made a large imaginary one real in another."], "caution": "Some of these results are doubtful; see the notes after them.", "values": {"lines_allowed_by_symmetry": 42, "strongest_line_cm-1": null, "strongest_line_percent_of_area": null, "strongest_line_efficiency_1e-9_per_cm_per_sr": null, "total_efficiency_1e-9_per_cm_per_sr": null, "lines": [{"frequency_cm-1": 71, "symmetry": "B1g", "kinetic_energy_and_motion": "Ru 86%"}, {"frequency_cm-1": 73, "symmetry": "Ag", "kinetic_energy_and_motion": "Ru 83%, Si 17%"}, {"frequency_cm-1": 110, "symmetry": "B2g", "kinetic_energy_and_motion": "Ru 87%"}, {"frequency_cm-1": 121, "symmetry": "Ag", "kinetic_energy_and_motion": "Ru 72%, Si 28%"}, {"frequency_cm-1": 128, "symmetry": "B3g", "kinetic_energy_and_motion": "Ru 88%"}, {"frequency_cm-1": 130, "symmetry": "B2g", "kinetic_energy_and_motion": "Ru 81%, Si 19%"}, {"frequency_cm-1": 140, "symmetry": "B3g", "kinetic_energy_and_motion": "Ru 94%"}, {"frequency_cm-1": 147, "symmetry": "B2g", "kinetic_energy_and_motion": "Ru 89%"}, {"frequency_cm-1": 154, "symmetry": "B1g", "kinetic_energy_and_motion": "Ru 99%"}, {"frequency_cm-1": 170, "symmetry": "Ag", "kinetic_energy_and_motion": "Ru 58%, Si 42%"}, {"frequency_cm-1": 177, "symmetry": "B2g", "kinetic_energy_and_motion": "Ru 58%, Si 42%"}, {"frequency_cm-1": 179, "symmetry": "Ag", "kinetic_energy_and_motion": "Ru 93%"}, {"frequency_cm-1": 188, "symmetry": "B3g", "kinetic_energy_and_motion": "Ru 83%, Si 17%"}, {"frequency_cm-1": 192, "symmetry": "B1g", "kinetic_energy_and_motion": "Ru 74%, Si 26%"}, {"frequency_cm-1": 193, "symmetry": "B2g", "kinetic_energy_and_motion": "Ru 82%, Si 18%"}, {"frequency_cm-1": 199, "symmetry": "Ag", "kinetic_energy_and_motion": "Ru 70%, Si 30%"}, {"frequency_cm-1": 208, "symmetry": "Ag", "kinetic_energy_and_motion": "Ru 91%"}, {"frequency_cm-1": 209, "symmetry": "B1g", "kinetic_energy_and_motion": "Ru 86%"}, {"frequency_cm-1": 210, "symmetry": "B3g", "kinetic_energy_and_motion": "Ru 84%, Si 16%"}, {"frequency_cm-1": 211, "symmetry": "B2g", "kinetic_energy_and_motion": "Ru 75%, Si 25%"}, {"frequency_cm-1": 215, "symmetry": "Ag", "kinetic_energy_and_motion": "Ru 85%, Si 15%"}, {"frequency_cm-1": 225, "symmetry": "B2g", "kinetic_energy_and_motion": "Ru 78%, Si 22%"}, {"frequency_cm-1": 226, "symmetry": "Ag", "kinetic_energy_and_motion": "Ru 85%, Si 15%"}, {"frequency_cm-1": 244, "symmetry": "Ag", "kinetic_energy_and_motion": "Ru 68%, Si 32%"}, {"frequency_cm-1": 252, "symmetry": "B2g", "kinetic_energy_and_motion": "Ru 56%, Si 44%"}, {"frequency_cm-1": 257, "symmetry": "B2g", "kinetic_energy_and_motion": "Si 75%, Ru 25%; stretches Ru–Si"}, {"frequency_cm-1": 265, "symmetry": "Ag", "kinetic_energy_and_motion": "Si 71%, Ru 29%; stretches Ru–Si"}, {"frequency_cm-1": 278, "symmetry": "B2g", "kinetic_energy_and_motion": "Si 72%, Ru 28%; stretches Ru–Si"}, {"frequency_cm-1": 278, "symmetry": "Ag", "kinetic_energy_and_motion": "Si 69%, Ru 31%; stretches Ru–Si"}, {"frequency_cm-1": 282, "symmetry": "B2g", "kinetic_energy_and_motion": "Ru 83%, Si 17%"}, {"frequency_cm-1": 329, "symmetry": "Ag", "kinetic_energy_and_motion": "Si 95%; stretches Ru–Si"}, {"frequency_cm-1": 339, "symmetry": "B1g", "kinetic_energy_and_motion": "Si 83%, Ru 17%; stretches Ru–Si"}, {"frequency_cm-1": 341, "symmetry": "B2g", "kinetic_energy_and_motion": "Si 65%, Ru 35%; stretches Ru–Si"}, {"frequency_cm-1": 351, "symmetry": "Ag", "kinetic_energy_and_motion": "Si 80%, Ru 20%; stretches Ru–Si"}, {"frequency_cm-1": 353, "symmetry": "B3g", "kinetic_energy_and_motion": "Si 82%, Ru 18%; stretches Ru–Si"}, {"frequency_cm-1": 358, "symmetry": "B1g", "kinetic_energy_and_motion": "Si 86%; stretches Ru–Si"}, {"frequency_cm-1": 359, "symmetry": "B2g", "kinetic_energy_and_motion": "Si 89%; stretches Ru–Si"}, {"frequency_cm-1": 361, "symmetry": "B3g", "kinetic_energy_and_motion": "Si 90%; stretches Ru–Si"}, {"frequency_cm-1": 376, "symmetry": "B1g", "kinetic_energy_and_motion": "Si 77%, Ru 23%; stretches Ru–Si"}, {"frequency_cm-1": 376, "symmetry": "B3g", "kinetic_energy_and_motion": "Si 77%, Ru 23%; stretches Ru–Si"}, {"frequency_cm-1": 398, "symmetry": "B2g", "kinetic_energy_and_motion": "Si 89%; stretches Ru–Si"}, {"frequency_cm-1": 403, "symmetry": "Ag", "kinetic_energy_and_motion": "Si 88%; stretches Ru–Si"}], "optical_modes_by_where_symmetry_allows_them": {"Raman": "14Ag + 7B1g + 14B2g + 7B3g", "infrared": "13B1u + 6B2u + 13B3u", "neither Raman nor infrared": "7Au"}}, "structure": {"cell": {"a": 5.177, "b": 4.008, "c": 17.13}, "sites": [["Ru", "4c", 0.0094, 0.25, 0.1067], ["Ru", "4c", 0.1733, 0.25, 0.5294], ["Ru", "4c", 0.3414, 0.25, 0.8361], ["Ru", "4c", 0.346, 0.25, 0.2358], ["Si", "4c", 0.0043, 0.25, 0.3965], ["Si", "4c", 0.1506, 0.25, 0.9664], ["Si", "4c", 0.377, 0.25, 0.69]], "relaxed_in": "r²SCAN", "starting_structure": "a calculated one from the Materials Project"}, "ground_state": {"method": "r²SCAN", "program": "dft", "energy_above_hull_meV_per_atom": 11, "magnetic_order": "none"}, "notes_on_the_results": {"notes": ["In r²SCAN the crystal has no gap, so any laser would be in resonance.", "A separate calculation of its harmonic spectrum, by frozen waves, found no imaginary mode at its own wavevectors."]}, "run_times": {"this_property": ["r²SCAN DFPT Γ-point phonons with their ground state (28 atoms, 252 k-points): 2.2 h on 16 vCPUs (AMD EPYC)."]}}